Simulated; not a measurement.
{"formula": "ZrPd3", "space_group": "P6_3/mmc", "property": "relaxed structure and ground state", "method": {"name": "rev-vdW-DF2", "program": "VASP 6.6.1", "in_general": "The crystal is relaxed with density functional theory in VASP, a plane-wave PAW code, using rev-vdW-DF2, a nonlocal van der Waals functional, with spin. DFT starts from a learned potential's guess (PET-MAD or PET-OMat) where that lies near the starting structure, and from the starting structure too where the guess goes far. A few collinear magnetic orders are tried wherever a moment survives, and the relaxation keeps the starting symmetry unless such an order lowers it. All this is at 0 K, for perfectly ordered crystals, without zero-point energy, spin–orbit coupling or a Hubbard U. VASP gives the energies, forces and stresses, and our own optimiser moves the atoms and the cell, with the stress corrected for the finite cutoff."}, "values": {"volume_Å3_per_atom": 16.01, "density_g_per_cm3": 10.64, "formation_energy_eV_per_atom": -0.857, "band_gap_eV": 0.0, "magnetic_order": "none"}, "structure": {"cell": {"a": 5.646, "c": 9.279}, "sites": [["Zr", "2a", 0, 0, 0], ["Zr", "2c", "1/3", "2/3", 0.25], ["Pd", "6g", 0.5, 0, 0], ["Pd", "6h", 0.8306, 0.6612, 0.25]], "relaxed_in": "rev-vdW-DF2", "starting_structure": "a measured one from the Crystallography Open Database", "before_relaxation": {"space_group": "P6_3/mmc", "cell": {"a": 5.612, "c": 9.235}, "sites": [["Zr", "2a", 0, 0, 0], ["Zr", "2c", "1/3", "2/3", 0.25], ["Pd", "6g", 0.5, 0, 0], ["Pd", "6h", 0.833, 0.666, 0.25]]}}, "measured": ["Measured at an unlisted temperature: a = 5.612 Å and c = 9.235 Å (Transactions of the Metallurgical Society of AIME 215, 976, 1959; COD 1523504). The relaxed volume is 1.7% larger. In the measured cell, the relaxed fractional coordinates put every atom within 0.03 Å of its measured place."], "notes_on_the_results": {"notes": ["Relaxed ZrPd₃: space group P6_3/mmc, 16 atoms in the primitive cell, 16.01 Å³ per atom, 10.64 g/cm³", "Neighbours: Zr1 has 12 Pd (6 at 2.82 and 6 at 2.85 Å) [cuboctahedron]. Zr2 has 12 Pd (6 at 2.82 and 6 at 2.84 Å) [anticuboctahedron]. Pd1 has 8 Pd (4 at 2.82 and 4 at 2.83 Å) and 4 Zr (2 at 2.82 and 2 at 2.84 Å) [cuboctahedron]. Pd2 has 8 Pd (2 at 2.78, 4 at 2.83 and 2 at 2.87 Å) and 4 Zr (2 at 2.82 and 2 at 2.85 Å) [anticuboctahedron].", "Formation energy: −0.857 eV per atom, from hcp Zr (space group P6_3/mmc) and fcc Pd (space group Fm-3m, ferromagnetic in rev-vdW-DF2, unlike the real metal).", "Magnetism: no moments. No lower state came from starting with parallel spins.", "Band gap (rev-vdW-DF2): none, so it is a metal. Its electrons could fill whole bands, but these overlap the next by at least 1.03 eV. The density of states at the Fermi level, averaged over about 0.1 eV, is 0.21 per eV per atom."]}, "run_times": {"this_calculation": ["VASP, rev-vdW-DF2 single point, 4 runs (16 atoms): from 95 s (144 k-points, light settings) to 6.2 min (32 k-points, spin-polarised, light settings) on 32 vCPUs, summing to 14 min.", "The learned potential PET-OMat, finite-difference Hessian to precondition DFT's relaxation (16 atoms): 13 s on 4 vCPUs (AMD EPYC).", "VASP, rev-vdW-DF2 relaxation (16 atoms, 108 k-points, 3 steps): 6.2 min on 32 vCPUs (Intel Xeon).", "VASP, rev-vdW-DF2 single point with band energies (16 atoms, 245 k-points, bands at 64 k-points): 4.2 min on 32 vCPUs (Intel Xeon).", "Together these used 13 vCPU-hours."]}}